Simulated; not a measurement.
{"formula": "IrAuZn2", "space_group": "Cmmm", "property": "optical response and colour of a metal", "method": {"name": "r²SCAN", "program": "dft", "known_error": "In our tests on 21 metals, its reflectance near 633 nm missed the measured one by 4 percentage points in the median, but by 19 to 28 in copper, TiN and AuAl₂, and in an earlier test by 38 in VN."}, "notes": ["The spectrum is that of independent particles, without local fields or spin–orbit coupling. The free electrons' damping isn't calculated, but taken as 0.1 eV. The transitions between bands are smeared by 0.1 eV, and their lifetimes, which would smooth peaks and dips, are left out.", "A reflectance is a flat surface's at normal incidence, and the colour is that of its mirror reflection in daylight. They and ε are means over polarisations. The film is free-standing and has that mean ε, and the sunlight is AM1.5G. The sphere is far smaller than the wavelength, and a value for a range is a mean over photon energy.", "r²SCAN puts the filled d bands of Au too high, so any transitions from them begin too low, in a true metal by some tenths of an eV.", "The lowest plasmon is taken as the first energy at which ε₁ rises through zero with an ε₂ under 2, or under 5 if that zero is sharp. The strongest peak of energy loss can lie far higher. Over 8 eV ε₁ often grazes zero, so the plasmon can be many eV wide, and another zero could have counted. Its energy hasn't been tested against measurement."], "values": {"unscreened_plasma_energy_of_free_electrons_eV": 6.27, "least_unscreened_plasma_energy_over_polarisations_eV": 4.51, "polarisation_of_plasmon_and_onset": "along b", "lowest_plasmon_eV": 17.09, "interband_onset_eV": null, "reflectance_percent": {"450 nm": 48, "550 nm": 57, "633 nm": 58, "650 nm": 59}, "permittivity_at_633_nm": {"ε1": -3.0, "ε2": 17}, "interband_ε2": {"0.5 eV": 12, "0.75 eV": 21, "1 eV": 23, "1.25 eV": 22, "1.5 eV": 21, "2 eV": 16, "3 eV": 13, "5 eV": 8.6}, "plasmonic_quality_−ε1/ε2_at_633_nm": 0.17, "colour_CIELAB": {"L*": 80, "a*": 0, "b*": 7, "C*": 7}, "sunlight_absorbed_by_an_opaque_piece_percent": 39, "daylight_through_a_10_nm_film_percent": 28, "width_of_hyperbolic_range_eV": 0.0, "absorption_of_a_small_sphere_in_water_um2_per_um3": {"400 to 700 nm": 18, "700 to 1350 nm": 4.8}, "mean_interband_ε2_from_800_to_2500_nm": 21}, "structure": {"cell": {"a": 5.714, "b": 6.715, "c": 3.012}, "sites": [["Ir", "2a", 0, 0, 0], ["Au", "2b", 0.5, 0, 0], ["Zn", "4f", 0.25, 0.25, 0.5]], "relaxed_in": "r²SCAN", "starting_structure": "a calculated one from the Alexandria database"}, "ground_state": {"method": "r²SCAN", "program": "dft", "energy_above_hull_meV_per_atom": 3, "magnetic_order": "none"}, "notes_on_the_results": {"notes": ["The free electrons' plasma energy is 6.27 eV (6.3 along a, 7.6 along b and 4.5 along c). The plasmon is given for light polarised along b, where the crystal conducts best. That polarisation's ε₁ first rises through zero at 4.50 eV, but with an ε₂ of 6.6 that is too damped to count as a plasmon. The lowest zero that is sharp, or has little loss, is the plasmon at 17.09 eV.", "Up to 8 eV, the mean ε₂ of the transitions between bands has a local peak of 24 at 1.0 eV. For light polarised along b, the ε₂ of the transitions between bands is already over 1 at 0.3 eV, the lowest energy that is looked at, so no onset is given. A clear window, in which it stays under 1 just above the plasmon, is looked for only where the plasmon lies under 5 eV.", "At 633 nm, by axis, ε is −2.4 + 18i along a, −12 + 13i along b and 5.7 + 20i along c. Depending on the polarisation, it reflects 55% along a, 70% along b and 50% along c, a contrast of 19 points by the unrounded values.", "The absorption of a small sphere of it in water has no strong, clear peak between 0.5 and 5 eV, but rises to 57 μm² per μm³ by 5 eV. The sphere's plasmon needs ε₁ near −3.5 and a small ε₂.", "From 0.71 eV to 5.08 eV, ε₁ is negative for one polarisation and positive for another, and that is the widest of several such stretches. But to count as hyperbolic it has to be larger in size than ε₂ in both, and no such range is 0.05 eV wide. Within that stretch it comes nearest at 1.32 eV, where ε is −5.4 + 22i along a, −30 + 28i along b and 14 + 22i along c."]}, "run_times": {"this_property": ["r²SCAN single point with independent-particle optics (4 atoms, 1,024 k-points, 56 bands, k·p interpolation between the k-points): 49 s on 4 vCPUs (AMD EPYC)."]}}